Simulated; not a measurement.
{"material": "R-3m PdCoO₂(01-15) on Fm-3m AcH₂(111)", "family": "joints between two conductors", "design": {"substrate": "AcH2", "film": "PdCoO2", "fit": 1}, "method": "One abrupt interface between two stoichiometric slabs in vacuum, at 0 K, with the film strained to the substrate. Indices are on the axes of each space group's standard setting. Each crystal was relaxed beforehand in r²SCAN+rVV10 in VASP. The learned potential PET-MAD ranked its faces and endings, and with D3 chose the arrangement, and but for magnetic metals and some other magnets set the film's thinning and inner displacements and each slab's far face, which DFT holds as they are. r²SCAN+rVV10 in our DFT code (PAW, 480 eV, dipole correction) relaxed up to 6 Å on each side of the interface, and the same atoms of each slab alone, for up to three pairs of endings. The values are those of the pair with the highest work of separation less the cost of its two cuts, which is the potential's less what the bare slabs gain in DFT.", "check_against_measurements": {"summary": "The works were compared with published values for 30 pairs. The 6 pairs of solid elements, whose values rest on estimated surface energies, were 0.27 J/m² off (root mean square), but the 24 of a metal on a carbide, nitride or boride, mostly measured as liquid drops and then raised by 28% (the median by which the solid metals' calculated surface energies exceed their liquids' measured surface tensions), were 1.3 J/m² too high on average, and their differences hardly beat predicting none (1.15 against 1.26 J/m²). The work functions of 41 faces, nearly all of elements, were 0.31 eV off, and 0.11 eV too low on average. Works between other compounds, and the distance, are unchecked. About a fifth of the library was added after this comparison: most of its magnets, ordered alloys and semimetals, every crystal of over 24 atoms, and those with Pr, Nd or a noble gas.", "properties": {"work of separation": {"bar": "missed, with an error in a change of 1.18 J/m², against a bar of 0.45 and 1.44 for predicting no change", "least_change_taken_as_resolved": "1.45 J/m²"}, "contact potential": {"bar": "missed, with an error in a change of 0.41 eV, against a bar of 0.30 and 0.82 for predicting no change", "least_change_taken_as_resolved": "0.45 eV"}}}, "warnings": ["Nothing tests how far the two crystals would react in time, or whether this interface could be grown. Other faces, endings or oxygen contents can give very different values."], "substrate": {"formula": "AcH2", "space_group": "Fm-3m", "lattice_lengths_A": [5.901, 5.901, 5.901], "face": "(111)", "cells_in_the_ending": 1, "outer_planes_before_relaxing": "H, Ac at 0.9 Å, H at 1.7 Å", "on_the_relaxed_bare_face": "each element's outermost atom lies at a depth of 0.0 Å for H and 1.0 Å for Ac", "bare_work_function_eV": 2.33}, "film": {"formula": "PdCoO2", "space_group": "R-3m", "lattice_lengths_A": [2.817, 2.817, 17.74], "face": "(01-15)", "cells_in_the_ending": 1, "outer_planes_before_relaxing": "CoO₂, Pd at 1.1 Å, CoO₂ at 2.1 Å", "on_the_relaxed_bare_face": "each element's outermost atom lies at a depth of 0.0 Å for O, 0.2 Å for Co and 1.1 Å for Pd", "note": "The lattice lengths are the unstrained crystal's, and the bare levels the strained film's.", "bare_work_function_eV": 5.75}, "fit": "3 cells of PdCoO₂(01-15) on 4 of AcH₂(111), with [3-411] along [10-1], in 60.3 Å² and 120 atoms; the film is strained by +0.7% and −1.2% in the plane and +0.0% along its normal", "values": {"work_of_separation_J_per_m2": 3.17, "shortest_distance_across_A": 1.58, "contact_potential_eV": 3.42}, "standard_errors": {"work_of_separation_J_per_m2": 0.1, "contact_potential_eV": 0.71, "shortest_distance_across_A": 0.01}, "definitions": {"work_of_separation_J_per_m2": "The energy to part the interface into two relaxed slabs, with the film still strained.", "shortest_distance_across_A": "The shortest distance between an atom of the substrate and one of the film.", "contact_potential_eV": "The film's work function less the substrate's, on the bare faces that join.", "standard_errors": "Rough allowances for tied endings, a field in a slab, charge in r²SCAN's bands or a semimetal's gap on the k-mesh. They aren't statistical, and leave out the method's own error."}, "search": ["the learned potential PET-MAD, with D3's dispersion, relaxed 32 placings of 2 pairs of endings, and has a work of separation of 3.19 J/m² for this one", "AcH₂ ends, before relaxing and in one cell of its face, in H, Ac at 0.9 Å, H at 1.7 Å", "PdCoO₂ ends, before relaxing and in one cell of its face, in CoO₂, Pd at 1.1 Å, CoO₂ at 2.1 Å"], "other_endings": ["in the same DFT with PdCoO₂ ending in Pd, CoO₂ at 1.0 Å, Pd at 2.0 Å, CoO₂ at 3.0 Å, which ranks 0.19 J/m² behind: contact potential +2.00 eV and work of separation 2.98 J/m², with a bare work function of 4.33 eV for PdCoO₂ and Co–H nearest across (its joined cell's furthest atom, of H, moved 2.38 Å; less sure, for a rearranged joined cell)", "another pair of endings ties with the first, in this ranking or in the potential's alone, so its values could have come first"], "bonding": "shortest distance across 1.58 Å (Co–H, the film's atom first); contacts within 1.17 times their covalent radii and 0.7 Å of both atoms' shortest: Co–H 3.3 per nm² at 1.58–1.59 Å, O–Ac 11.6 per nm² at 2.32–2.88 Å, Co–Ac 1.7 per nm² at 2.66 Å", "structure": {"cell_A": [[8.346, 0.0, 0.0], [-4.173, 7.228, 0.0], [0.0, 0.0, 38.4]], "symbols": "H Ac H H Ac H H Ac H H Ac H H Ac H H Ac H H Ac H H Ac H H Ac H H Ac H H Ac H H Ac H H Ac H H Ac H H Ac H H Ac H Pd O Co O Pd O Co O Pd O Co O Pd O Co O Pd O Co O Pd O Co O Pd O Co O Pd O Co O Pd O Co O Pd O Co O Pd O Co O Pd O Co O Pd O Co O Pd O Co O Pd O Co O Pd O Co O Pd O Co O Pd O Co O", "substrate_atoms": 48, "positions_from_the_learned_potential_A": [[-0.01, 2.42, 7.17], [8.34, 0.0, 7.92], [2.07, 1.21, 8.74], [0.0, 0.01, 10.41], [2.09, 1.21, 11.29], [0.0, 2.41, 12.09], [2.09, 1.2, 13.79], [-0.01, 2.43, 14.56], [4.17, 7.22, 15.29], [-0.05, 2.49, 17.16], [8.21, 0.08, 17.77], [1.9, 0.87, 18.65], [-2.09, 6.03, 7.17], [6.25, 3.62, 7.92], [-0.02, 4.82, 8.74], [-2.08, 3.62, 10.41], [0.0, 4.82, 11.29], [-2.09, 6.02, 12.09], [-0.0, 4.82, 13.79], [-2.07, 6.01, 14.63], [-2.08, 3.61, 15.43], [-2.07, 6.0, 17.21], [-2.0, 3.66, 18.87], [0.01, 4.83, 18.56], [4.17, 2.42, 7.17], [4.17, 0.0, 7.92], [6.24, 1.21, 8.74], [4.18, 0.01, 10.41], [6.26, 1.21, 11.29], [4.17, 2.41, 12.09], [6.26, 1.2, 13.79], [4.19, 2.39, 14.66], [-0.0, 7.21, 15.43], [4.12, 2.43, 17.28], [0.03, 7.15, 18.86], [6.19, 1.26, 18.4], [2.08, 6.03, 7.17], [2.08, 3.62, 7.92], [4.16, 4.82, 8.74], [2.09, 3.62, 10.41], [4.17, 4.82, 11.29], [2.09, 6.02, 12.09], [4.17, 4.82, 13.79], [2.06, 6.02, 14.56], [2.1, 3.6, 15.4], [1.99, 6.03, 17.17], [1.99, 3.67, 18.0], [4.34, 5.14, 18.65], [0.91, 5.89, 31.23], [-2.34, 6.16, 30.54], [2.89, 3.14, 30.33], [2.47, 4.99, 30.27], [-0.98, 5.37, 29.33], [2.68, 3.26, 28.49], [2.28, 5.1, 28.37], [0.49, 4.52, 28.24], [2.71, 0.03, 27.34], [2.15, 5.17, 26.49], [0.37, 4.59, 26.35], [-0.03, 6.43, 26.23], [3.57, 4.35, 25.35], [0.22, 4.68, 24.48], [-0.17, 6.5, 24.34], [-1.97, 5.94, 24.17], [1.65, 3.85, 23.4], [-0.31, 6.58, 22.42], [-2.1, 6.01, 22.28], [1.66, 0.62, 22.18], [1.12, 5.76, 21.29], [-2.18, 6.06, 20.29], [2.89, 3.13, 20.44], [2.49, 4.94, 20.1], [6.47, 1.07, 31.23], [3.22, 1.34, 30.54], [4.29, 5.55, 30.33], [8.03, 0.17, 30.27], [4.58, 0.56, 29.33], [4.08, 5.67, 28.49], [7.85, 0.28, 28.37], [1.88, 6.93, 28.24], [4.1, 2.44, 27.34], [7.72, 0.35, 26.49], [1.76, 7.0, 26.35], [5.53, 1.61, 26.23], [-3.39, 6.76, 25.35], [1.62, 7.08, 24.47], [5.4, 1.69, 24.35], [3.61, 1.11, 24.23], [3.04, 6.28, 23.32], [5.26, 1.77, 22.44], [3.45, 1.2, 22.38], [3.08, 3.02, 22.37], [6.64, 0.97, 21.21], [3.33, 1.32, 20.5], [4.3, 5.49, 20.24], [8.1, 0.12, 20.09], [-0.48, 3.48, 31.23], [4.61, 3.75, 30.54], [1.5, 0.73, 30.33], [1.08, 2.58, 30.27], [5.97, 2.97, 29.33], [1.29, 0.85, 28.49], [0.89, 2.69, 28.37], [-0.9, 2.11, 28.24], [5.5, 4.85, 27.34], [0.76, 2.76, 26.49], [-1.03, 2.18, 26.35], [-1.42, 4.02, 26.23], [2.18, 1.94, 25.35], [-1.16, 2.27, 24.47], [-1.56, 4.1, 24.33], [5.01, 3.53, 24.23], [0.25, 1.44, 23.32], [-1.69, 4.18, 22.42], [4.85, 3.61, 22.38], [4.45, 5.46, 22.18], [-0.26, 3.36, 21.29], [4.68, 3.65, 20.5], [1.55, 0.73, 20.24], [1.13, 2.57, 20.09]], "relaxed_positions_A": [[-0.01, 2.42, 7.17], [8.34, 0.0, 7.92], [2.07, 1.21, 8.74], [0.0, 0.01, 10.41], [2.09, 1.21, 11.29], [0.0, 2.41, 12.09], [2.09, 1.2, 13.79], [-0.0, 2.43, 14.6], [4.14, 7.25, 15.28], [-0.08, 2.52, 17.13], [8.11, 0.14, 17.82], [1.84, 0.85, 18.71], [-2.09, 6.03, 7.17], [6.25, 3.62, 7.92], [-0.02, 4.82, 8.74], [-2.08, 3.62, 10.41], [0.0, 4.82, 11.29], [-2.09, 6.02, 12.09], [0.0, 4.82, 13.79], [-2.09, 6.03, 14.72], [-2.08, 3.62, 15.55], [-2.13, 6.05, 17.24], [-2.08, 3.7, 18.7], [-0.08, 4.87, 18.31], [4.17, 2.42, 7.17], [4.17, 0.0, 7.92], [6.24, 1.21, 8.74], [4.18, 0.01, 10.41], [6.26, 1.21, 11.29], [4.17, 2.41, 12.09], [6.26, 1.2, 13.79], [4.19, 2.4, 14.78], [0.0, 7.22, 15.56], [4.08, 2.46, 17.31], [-0.07, 7.19, 18.69], [6.06, 1.32, 18.15], [2.08, 6.03, 7.17], [2.08, 3.62, 7.92], [4.16, 4.82, 8.74], [2.09, 3.62, 10.41], [4.17, 4.82, 11.29], [2.09, 6.02, 12.09], [4.17, 4.82, 13.79], [2.06, 6.01, 14.6], [2.08, 3.62, 15.41], [1.95, 6.04, 17.13], [1.94, 3.7, 18.01], [4.34, 5.2, 18.7], [0.91, 5.89, 31.23], [-2.34, 6.16, 30.53], [2.9, 3.13, 30.33], [2.47, 4.99, 30.27], [-0.98, 5.37, 29.33], [2.69, 3.25, 28.49], [2.29, 5.09, 28.37], [0.49, 4.52, 28.24], [2.72, 0.03, 27.34], [2.16, 5.16, 26.49], [0.37, 4.59, 26.35], [-0.03, 6.43, 26.23], [3.57, 4.35, 25.35], [0.23, 4.67, 24.47], [-0.16, 6.5, 24.34], [-1.96, 5.94, 24.19], [1.68, 3.84, 23.39], [-0.28, 6.57, 22.44], [-2.07, 6.0, 22.29], [1.69, 0.6, 22.19], [1.18, 5.73, 21.33], [-2.14, 6.04, 20.32], [2.98, 3.08, 20.38], [2.55, 4.91, 20.13], [6.48, 1.07, 31.23], [3.23, 1.34, 30.53], [4.29, 5.54, 30.33], [8.04, 0.17, 30.27], [4.58, 0.55, 29.33], [4.08, 5.66, 28.49], [7.85, 0.27, 28.37], [1.89, 6.93, 28.24], [4.11, 2.43, 27.34], [7.72, 0.35, 26.49], [1.76, 7.0, 26.35], [5.53, 1.61, 26.23], [-3.38, 6.76, 25.35], [1.63, 7.07, 24.47], [5.41, 1.68, 24.35], [3.62, 1.1, 24.23], [3.07, 6.26, 23.33], [5.29, 1.75, 22.46], [3.48, 1.18, 22.37], [3.11, 3.01, 22.34], [6.73, 0.92, 21.31], [3.4, 1.26, 20.49], [4.34, 5.47, 20.27], [8.15, 0.1, 20.14], [-0.48, 3.48, 31.23], [4.62, 3.75, 30.53], [1.51, 0.72, 30.33], [1.08, 2.58, 30.27], [5.98, 2.96, 29.33], [1.3, 0.84, 28.49], [0.9, 2.68, 28.37], [-0.9, 2.11, 28.24], [5.5, 4.84, 27.34], [0.77, 2.75, 26.49], [-1.02, 2.18, 26.35], [-1.42, 4.02, 26.23], [2.18, 1.94, 25.35], [-1.14, 2.26, 24.47], [-1.55, 4.1, 24.34], [5.01, 3.52, 24.23], [0.27, 1.42, 23.33], [-1.67, 4.16, 22.44], [4.88, 3.6, 22.37], [4.48, 5.44, 22.18], [-0.21, 3.32, 21.33], [4.77, 3.64, 20.49], [1.6, 0.71, 20.27], [1.18, 2.55, 20.12]], "largest_force_eV_per_A": 0.076}, "run_times": ["structure search with the learned potential PET-MAD and D3 (120 atoms): 199 s on 16 vCPUs (Intel Xeon).", "r²SCAN+rVV10 relaxation of a slab in our DFT code, 3 runs (48 to 120 atoms): 68 to 2,271 s each on 16 vCPUs (AMD EPYC, Intel Xeon).", "r²SCAN+rVV10 single point of a slab in our DFT code, 2 runs (120 atoms): 895 to 1,110 s each on 60 vCPUs (AMD EPYC, Intel Xeon).", "r²SCAN+rVV10 single point of a slab in our DFT code (48 atoms): 89 s on 16 vCPUs (AMD EPYC).", "r²SCAN+rVV10 relaxation of a slab in our DFT code, 2 runs (72 atoms): 66 to 89 s each on 16 vCPUs (Intel Xeon).", "r²SCAN+rVV10 single point of a slab in our DFT code, 2 runs (72 atoms): 234 to 266 s each on 16 vCPUs (Intel Xeon).", "a step, with no result as it stopped with an error, 4 runs: 7 to 11 s each on 16 vCPUs (Intel Xeon)."]}